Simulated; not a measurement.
{"formula": "ScMnFeC2", "space_group": "I-4m2", "property": "magnetic ordering temperature, exchange couplings and magnons", "method": {"name": "r²SCAN linear response, with a classical Monte Carlo", "program": "The DFT code and UppASD 6.0.2"}, "notes": ["These values belong to the calculated collinear order, which may well not be the real one, and another order would have others.", "The spins are turned slightly, with all the electrons free to relax, and the energy is mapped on E = −Σ J e·e over pairs of unit vectors, so a positive J favours parallel spins.", "The Curie–Weiss temperature is much rougher than an ordering temperature, and can have the wrong sign where couplings compete.", "A coupling's neighbours are the number of such pairs that an atom of its first site has, on average.", "The remaining notes are on the crystal's structure and ground state.", "r²SCAN puts the magnetic metals Cr, Fe and Co too low in energy beside many of their compounds, so one that has been made can seem unstable, most of all where that element is among its competing phases.", "r²SCAN can give a metal moments that are too large, or that the real one lacks, and can choose the wrong order."], "caution": "Some of these results are doubtful; see the notes after them.", "values": {"curie_temperature_K": 538, "mean_field_temperature_K": 796, "curie_weiss_temperature_K": 795, "model_keeps_the_order": true, "magnon_bandwidth_meV": 422, "spin_wave_stiffness_meV_Å2": 459, "exchange_stiffness_pJ_per_m": 9.7, "mean_spins_with_what_they_induce_μB": {"Mn": 1.87, "Fe": 0.83}, "chief_couplings": [{"pair": "Mn–Fe", "distance_Å": 2.35, "neighbours": 4, "J_meV": 16.7}, {"pair": "Mn–Fe", "distance_Å": 5.68, "neighbours": 4, "J_meV": 3.3}, {"pair": "Mn–Fe", "distance_Å": 5.68, "neighbours": 4, "J_meV": -1.5}, {"pair": "Mn–Fe", "distance_Å": 7.05, "neighbours": 4, "J_meV": 3.0}, {"pair": "Mn–Mn", "distance_Å": 3.32, "neighbours": 4, "J_meV": 41.0}, {"pair": "Mn–Mn", "distance_Å": 4.7, "neighbours": 4, "J_meV": 3.4}, {"pair": "Fe–Fe", "distance_Å": 3.32, "neighbours": 4, "J_meV": -3.7}]}, "structure": {"cell": {"a": 3.325, "c": 9.222}, "sites": [["Sc", "2a", 0, 0, 0], ["Mn", "2c", 0, 0.5, 0.25], ["Fe", "2d", 0, 0.5, 0.75], ["C", "4e", 0, 0, 0.3682]], "relaxed_in": "r²SCAN", "starting_structure": "a guess, made by putting other elements into a known structure and scaling its cell"}, "ground_state": {"method": "r²SCAN", "program": "dft", "energy_above_hull_meV_per_atom": 249, "magnetic_order": "ferromagnetic"}, "notes_on_the_results": {"notes": ["In this calculation it is a metal.", "All of one atom's couplings add up to: Mn +259, Fe +74.0 meV. The model fades them out between 12 and 24 Å, and each sum is of the faded ones, though the chief couplings are given whole.", "In the model this order is stable against every small turn, so no spiral, canting or other order lies lower.", "Pairs with the small moments of Fe carry 55% of the couplings. Such moments change their size as they turn, which the model leaves out, so the temperatures are rough.", "The magnons are from linear spin-wave theory without anisotropy. Their stiffness is the geometric mean of three principal values that run from 180 to 740 meV Å². The higher magnons would be broadened by the electrons' spin flips.", "The response is on a k-mesh of 1,728 points, with a smearing of 0.1 eV.", "A metal's distant couplings converge slowly. In our test on 142 metals of up to 16 atoms, by the force theorem, a k-mesh 1.5 times as fine, with the couplings faded out by 36 Å, changed the mean-field temperature by a median 1%. It changed those stiffnesses and magnon speeds that we would give as values by a median 3%, and one in ten by over 14%, and it reversed the order's stability against small turns in 9 of the metals."]}, "run_times": {"this_property": ["r²SCAN single point (5 atoms, 256 k-points, spin-polarised, light settings): 8 s on 4 vCPUs (AMD EPYC).", "r²SCAN single point with exchange couplings (5 atoms, 1,728 k-points, spin-polarised): 7.6 min on 4 vCPUs (Intel Xeon).", "UppASD, classical Heisenberg Monte Carlo temperature scan with the model's ground state and spin waves (2 spins and 2,286 couplings per cell, supercells of some thousands of spins): 8.9 min on 4 vCPUs (AMD EPYC).", "Together these used 66 vCPU-minutes."]}}